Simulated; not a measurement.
{"formula": "TlAgFeCl5", "space_group": "C2/c", "property": "Bader charges", "method": {"name": "r²SCAN+U+rVV10 (U = 2.5 eV on Fe), with Bader's analysis of the density", "program": "our DFT code", "known_error": "In our tests on over 100 crystals, our DFT code's and VASP's mean charges of an element differed by 0.01 e in the median, and by about 0.3 e at most, in perchlorates, where our DFT code's match a calculation with all the electrons."}, "notes": ["A Bader charge is not an oxidation state: in a salt it's usually smaller, and in an alloy it also counts how the atoms share the space.", "Our own script averages the atoms' charges, and gives any maximum of the density on a bond between two like atoms of a non-metal or metalloid to those atoms.", "The values leave out spin–orbit coupling.", "The remaining notes are on the crystal's structure and ground state.", "In our tests on five chlorides and bromides, the gap in r²SCAN with a U was up to 1.5 eV too narrow.", "r²SCAN+U+rVV10 can choose the wrong magnetic order, or give one to a crystal that really has none."], "values": {"mean_charges_e": {"Tl": 0.79, "Ag": 0.63, "Fe": 1.59, "Cl": -0.6}, "mean_basin_volumes_Å3": {"Tl": 30.8, "Ag": 21.1, "Fe": 11.4, "Cl": 31.4}}, "structure": {"cell": {"a": 8.967, "b": 12.183, "c": 8.688, "beta": 111.7}, "sites": [["Tl", "4e", 0, 0.3358, 0.25], ["Ag", "4a", 0, 0, 0], ["Fe", "4e", 0, 0.673, 0.25], ["Cl", "4e", 0, 0.0892, 0.25], ["Cl", "8f", 0.1268, 0.2209, 0.6308], ["Cl", "8f", 0.1678, 0.4293, 0.9499]], "relaxed_in": "r²SCAN+U+rVV10 (U = 2.5 eV on Fe)", "starting_structure": "a calculated one from the Alexandria database"}, "ground_state": {"method": "r²SCAN+U+rVV10", "program": "our DFT code", "energy_above_hull_meV_per_atom": 33, "magnetic_order": "antiferromagnetic"}, "run_times": {"this_property": ["Our DFT code, r²SCAN+U+rVV10 single point with Bader charges (32 atoms, 64 k-points, spin-polarised): 5.5 min on 16 vCPUs (Intel Xeon)."]}}